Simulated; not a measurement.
{"formula": "Ba3GaO5", "space_group": "I4/mcm", "property": "electric field gradients and quadrupole couplings", "method": {"name": "r²SCAN", "program": "dft", "known_error": "In our tests on 74 crystals, none a known magnet or with a U, 83 quadrupole couplings lay typically 10% from the measured ones, but small ones can be far off, and in four salts with nearly degenerate d orbitals Fe's Mössbauer splittings were mostly 1.6 to 3 times too large."}, "notes": ["The gradients are for atoms at rest. Vzz is the tensor's principal value of largest size. A coupling is the size of eQVzz/h, for the isotope's tabulated quadrupole moment Q (Stone, IAEA, INDC(NDS)-0833, 2021). A site's number counts its element's sites in the structure's order.", "The gradients are those of the magnetic state, whose order, uneven filling of the orbitals or slight distortion can give a site a gradient or an asymmetry that the structure's symmetry forbids. Where it makes a site's atoms differ, the largest is given. An NQR line leaves out the hyperfine field of that order, which would split it.", "The remaining notes are on the crystal's structure and ground state.", "Without a U, r²SCAN can turn an insulating oxide or halide with moments into a metal.", "r²SCAN can give a metal moments that are too large, or that the real one lacks, and can choose the wrong order."], "caution": "Some of these results are doubtful; see the notes after them.", "values": {"sites": {"Ba1": {"Vzz_1e21_V_per_m2": 0.11, "asymmetry": 0.0, "isotope": "137Ba", "quadrupole_coupling_size_MHz": 0.626, "highest_NQR_line_MHz": 0.313}, "Ba2": {"Vzz_1e21_V_per_m2": 1.76, "asymmetry": 0.79, "isotope": "137Ba", "quadrupole_coupling_size_MHz": 10.0, "highest_NQR_line_MHz": 5.51}, "Ga": {"Vzz_1e21_V_per_m2": -3.44, "asymmetry": 0.0, "Vzz_axis": "along c", "isotope": "69Ga", "quadrupole_coupling_size_MHz": 14.2, "highest_NQR_line_MHz": 7.11}, "O1": {"Vzz_1e21_V_per_m2": -5.98, "asymmetry": 0.0, "isotope": "17O", "quadrupole_coupling_size_MHz": 3.7, "highest_NQR_line_MHz": 1.11}, "O2": {"Vzz_1e21_V_per_m2": 3.75, "asymmetry": 0.53, "isotope": "17O", "quadrupole_coupling_size_MHz": 2.32, "highest_NQR_line_MHz": 0.664}}}, "structure": {"cell": {"a": 7.233, "c": 11.838}, "sites": [["Ba", "4a", 0, 0, 0.25], ["Ba", "8h", 0.1745, 0.6745, 0], ["Ga", "4b", 0, 0.5, 0.25], ["O", "4c", 0, 0, 0], ["O", "16l", 0.1401, 0.6401, 0.3489]], "relaxed_in": "r²SCAN", "starting_structure": "a calculated one from the Alexandria database"}, "ground_state": {"method": "r²SCAN", "program": "dft", "energy_above_hull_meV_per_atom": 57, "magnetic_order": "ferromagnetic"}, "notes_on_the_results": {"notes": ["By Löwdin's projections, Ga's p orbital along the axis of Vzz holds 0.48 electrons, and the two across it 0.47 each on average. These counts move charge from anions to cations, so they compare only between sites with like neighbours, and to about 0.03 electron. In our tests an imbalance of under 0.2 electron followed the gradient poorly.", "At Ba1, Ba2, O1 and O2, a coarser mesh of k-points may change the gradient by up to a quarter, or by 0.04 × 10²¹ V/m² where it is small."]}, "run_times": {"this_property": ["r²SCAN single point with electric field gradients, 2 runs (18 atoms, spin-polarised): 25 s (7×7×7 k-mesh) and 34 s (600 k-points) on 16 vCPUs (AMD EPYC).", "r²SCAN single point (18 atoms, 400 k-points, spin-polarised): 34 s on 16 vCPUs (AMD EPYC).", "Together these used 25 vCPU-minutes."]}}